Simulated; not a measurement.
{"formula": "Ag2TeS", "space_group": "Cm", "property": "electric field gradients and quadrupole couplings", "method": {"name": "r²SCAN+rVV10", "program": "dft", "known_error": "In our tests on 74 crystals, 83 quadrupole couplings of various elements lay typically 10% from the measured ones, and within 25% four times in five, though small ones can be far off."}, "notes": ["The gradients are for atoms at rest. Vzz is the tensor's principal value of largest size. A coupling is the size of eQVzz/h, for the isotope's tabulated quadrupole moment Q (Stone, IAEA, INDC(NDS)-0833, 2021).", "Spin–orbit coupling is left out, which can move the gradients at and beside Te. In our tests it moved some heavy elements' by next to nothing, and Bi's in Bi₂Se₃ by over half.", "The remaining notes are on the crystal's structure and ground state.", "r²SCAN+rVV10 puts Cu's and Ag's filled d levels too high, so such a compound's gap is typically 0.6 to 1.1 eV too narrow, and can close.", "With spin–orbit coupling a gap in r²SCAN+rVV10 is usually too narrow, so it needn't be nearer the real one than the gap without."], "values": {"sites": {"Ag": {"Vzz_1e21_V_per_m2": -15.6, "asymmetry": 0.21}, "Te": {"Vzz_1e21_V_per_m2": 72.4, "asymmetry": 0.17}, "S": {"Vzz_1e21_V_per_m2": 16.0, "asymmetry": 0.06, "Vzz_axis": "towards a neighbouring Te", "isotope": "33S", "quadrupole_coupling_size_MHz": 26.9, "highest_NQR_line_MHz": 13.5}}}, "structure": {"cell": {"a": 5.667, "b": 7.648, "c": 4.402, "beta": 102.27}, "sites": [["Ag", "4b", 0, 0.2316, 0], ["Te", "2a", 0.4855, 0, 0.6043], ["S", "2a", 0.0444, 0, 0.3871]], "relaxed_in": "r²SCAN+rVV10", "starting_structure": "a calculated one from the Alexandria database"}, "ground_state": {"method": "r²SCAN+rVV10", "program": "dft", "energy_above_hull_meV_per_atom": 50, "magnetic_order": "none"}, "notes_on_the_results": {"notes": ["By Löwdin's projections, S's p orbital along the axis of Vzz holds 1.24 electrons, and the two across it 1.71 each on average. These counts move charge from anions to cations, so they compare only between sites with like neighbours, and to about 0.03 electron. In our tests such counts followed large changes of a gradient, but not always those of about 10%."]}, "run_times": {"this_property": ["r²SCAN+rVV10 single point with electric field gradients (4 atoms, 420 k-points): 19 s on 4 vCPUs (Intel Xeon).", "r²SCAN+rVV10 single point (4 atoms, 420 k-points): 58 s on 4 vCPUs (Intel Xeon).", "Together these used 5.1 vCPU-minutes."]}}